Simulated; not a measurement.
{"formula": "Ag2GeS3", "space_group": "Cmc2_1", "property": "relaxed structure and ground state", "method": {"name": "AM05", "program": "VASP 6.6.1", "in_general": "The crystal is relaxed with density functional theory in VASP, a plane-wave PAW code, using AM05, a GGA functional, with spin. DFT starts from a learned potential's guess (PET-MAD or PET-OMat) where that lies near the starting structure, and from the starting structure too where the guess goes far. A few collinear magnetic orders are tried wherever a moment survives, and the relaxation keeps the starting symmetry unless such an order lowers it. All this is at 0 K, for perfectly ordered crystals, without zero-point energy, spin–orbit coupling, a Hubbard U or long-range dispersion forces. VASP gives the energies, forces and stresses, and our own optimiser moves the atoms and the cell, with the stress corrected for the finite cutoff."}, "values": {"volume_Å3_per_atom": 21.82, "density_g_per_cm3": 4.88, "band_gap_eV": 0.47, "least_direct_gap_eV": 0.64, "magnetic_order": "none"}, "structure": {"cell": {"a": 11.742, "b": 6.915, "c": 6.449}, "sites": [["Ag", "8b", 0.1568, 0.1576, 0], ["Ge", "4a", 0, 0.3366, 0.4686], ["S", "4a", 0, 0.3555, 0.834], ["S", "8b", 0.1578, 0.1872, 0.3845]], "relaxed_in": "AM05", "starting_structure": "a calculated one from the Materials Project", "before_relaxation": {"space_group": "Cmc2_1", "cell": {"a": 11.824, "b": 7.03, "c": 6.446}, "sites": [["Ag", "8b", 0.1554, 0.1498, 0], ["Ge", "4a", 0, 0.3392, 0.4721], ["S", "4a", 0, 0.3598, 0.8358], ["S", "8b", 0.1563, 0.1938, 0.3896]]}}, "notes_on_the_results": {"notes": ["Relaxed Ag₂GeS₃: space group Cmc2_1, 12 atoms in the primitive cell, 21.82 Å³ per atom, 4.88 g/cm³", "Neighbours: Ag has 4 S at 2.49 to 2.54 Å [AgS₄ tetrahedron, angles 105 to 113°]. Ge has 4 S (2 at 2.19, 1 at 2.30 and 1 at 2.36 Å) [GeS₄ tetrahedron, angles 106 to 116°]. S1 has 2 Ge at 2.30 and 2.36 Å and 2 Ag at 2.53 Å. S2 has 1 Ge at 2.19 Å and 3 Ag (1 at 2.49, 1 at 2.50 and 1 at 2.54 Å). The shortest Ag–Ag distance is 3.68 Å, Ag–Ge 3.75 Å and Ge–Ge 3.94 Å.", "Elemental S couldn't be calculated in AM05, so there is no formation energy.", "Magnetism: no moments survive from a start with parallel spins.", "Band gap (AM05): 0.47 eV, indirect, from a point near k = (1, 0.25, 0) to Γ. The least direct gap is 0.64 eV, at Γ. Here k is in the reciprocal axes of the conventional cell."]}, "run_times": {"this_calculation": ["VASP, AM05 single point, 3 runs (12 atoms): from 55 s (3×3×3 k-mesh, spin-polarised, light settings) to 2.9 min (96 k-points) on 16 vCPUs (AMD EPYC), summing to 6.1 min.", "The learned potential PET-OMat, finite-difference Hessian to precondition DFT's relaxation (12 atoms): 9 s on 4 vCPUs (Intel Xeon).", "VASP, AM05 relaxation (12 atoms, 36 k-points, 5 steps): 7.1 min on 16 vCPUs (AMD EPYC).", "VASP, AM05 single point with band energies (12 atoms, 96 k-points, bands at 113 k-points): 7.5 min on 16 vCPUs (AMD EPYC).", "Together these used 5.5 vCPU-hours."]}}